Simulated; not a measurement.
{"film": "amorphous InGaZnO₄ of low density (5.53 g/cm³)", "defect": "one added H", "method": "Plane-wave PAW DFT in VASP 6.6.1, with the potentials In_d, Ga_d_GW, Zn, O and H, at 450 eV, in a periodic amorphous cell of about 72 metal atoms, made self-consistent at the one k-point (¼, ¼, ¼). Each run begins with a rough one in PBEsol, which in a charged cell gives a BRMIX warning, as it starts from neutral atoms. Every run is a single point at a structure that r²SCAN relaxed in our DFT code, in a cell that a learned potential had quenched. A defect's structure is a minimum from a search about one site. It needn't be the lowest there, nor its charge the stable one. The cell has one defect for about 100 O, and a uniform background cancels any charge. Its O are matched to the perfect film's by the least movement, which also names any vacant site, and a distance from the defect is from the nearest of that site and its H. r²SCAN and LAK are meta-GGAs, and HSE06 is a screened hybrid. A quadrupole coupling, as NMR sees it, is C_Q = eQV_zz/h, where V_zz is the largest principal value in size of the electric field gradient at the nucleus, with the atoms at rest and no spin. η is that tensor's asymmetry, from 0 to 1, and near 1 the sign of C_Q means little. Q is 2.85783 for ²H, −25.58 for ¹⁷O, 772 for ¹¹⁵In, 107 for ⁷¹Ga and 122 for ⁶⁷Zn, in mb (Pyykkö, Mol. Phys. 116, 1328, 2018), the last good to 8%. The cores are frozen, so their polarisation is left out. The atoms described are any H, any hydroxyl's O, the nearest metal to any H on metal and, where electrons are trapped, the nearby metal or pair of metals whose spheres gain most s electrons in r²SCAN. Beside an H, those must also match the metals that hold the electrons in our DFT code. If that leaves no O or no metal, the most changed one is added, which is that within 4 Å whose 1s level the defect moves most, up or down. In, Ga and Zn count as bonded to O within 2.65, 2.35 and 2.5 Å, and to H within 2.45, 2.2 and 2.25, and H to O within 1.3.", "film's_making": "The film is modelled by 8 cubic, periodic and stoichiometric cells of 168 atoms, with no surface and no hydrogen of their own. A learned potential cooled each from a melt, at 10 K/ps from 1,900 to 700 K, in a swollen box that it then released, which left it less dense, with wider voids. r²SCAN relaxed the cells to zero pressure, though a cube keeps a shear stress of about 1 GPa, and aged them: it put a vacancy (neutral, and +2) or a proton at each O, or a hydride beside each metal atom, relaxed, undid that and relaxed again, and kept any form that was over 0.04 eV lower with no O–O or metal–metal bond. A wider search can still find lower ones. A sputtered or ALD film isn't made so, and its structure may differ.", "known_errors": "Against PySCF's r²SCAN with all electrons in 11 small molecules, the gradients at In, Ga and Zn were on average 10 to 12% too small with the usual potentials, and 2 to 4% with semicore ones, which free the next s and p shells. With either they were about 4% too small at O, and 3% too large at H. In four cells of amorphous InGaZnO₄, semicore potentials raised In's by 10%, Ga's by 9% and Zn's by 4%. No value here is corrected for that. In five defects' cells with the usual potentials, a cutoff of 600 eV or four k-points moved an element's in r²SCAN by under 1% on average. No larger cell was tried, and no second code has repeated a film.", "lab_check": "Against seven measured couplings of Zn, Ga and O in crystalline oxides and hydroxides, r²SCAN's median miss was 20%, which misses our bar of 15%, LAK's 20% and HSE06's 18%. r²SCAN's were 20 to 26% too small at three Ga, 43% at the one Zn, and up to 17% too large at three O. With semicore potentials, which we tried afterwards, its median miss was 18%. We found none at In or H, or in a film.", "series": "Quadrupole couplings: added H atoms in amorphous InGaZnO₄ of low density (5.53 g/cm³)", "cell": {"name": "cell 4, site 141", "atoms_with_no_defect": "In24 Ga24 Zn24 O96", "side_Å": 13.16, "film's_density_g/cm³": 5.53}, "charge": "−1", "hydrogen_is": "H on metal", "atoms_within_4_Å_of_the_defect_or_described_below,_by_their_numbers_in_this_cell,_xyz_in_Å": "H 168: 0.00 0.00 0.00; Zn 48: -1.22 -0.61 0.90; Zn 52: 0.06 -0.71 -1.56; Zn 53: -0.58 2.05 1.39; O 98: -1.38 2.17 -0.40; O 104: 0.93 0.81 -2.39; O 140: 1.14 -2.23 -1.18; O 112: -0.92 0.31 2.63; Zn 66: 0.06 2.36 -1.63; O 145: -1.20 -2.49 0.82; O 84: -2.94 -0.68 -0.13; Zn 49: -2.72 0.99 -1.24; O 141: -1.54 -1.24 -2.54; O 125: 1.88 -0.26 2.67; O 94: 1.06 2.72 1.93; Ga 36: 0.35 -0.59 3.64; In 10: 0.25 -3.72 -0.02; In 7: -2.69 -2.53 -1.34", "about_this_form": ["This form came from a search for H on metal, which usually isn't the lowest at this charge: in r²SCAN a hydroxyl beside a metal–metal bond is often lower.", "The film doesn't go back once this defect is undone, so its changes include a lasting rearrangement."], "nuclei": [{"nucleus": "²H of atom 168", "is": "an H on metal", "neighbours_(and_how_many_O_each_metal_has)": "Zn at 1.63 Å (3 O), Zn at 1.71 Å (3 O); nearest O at 2.60 and 2.69 Å", "C_Q_MHz": {"r²SCAN": 0.053, "LAK": 0.054, "HSE06": 0.054}, "η": {"r²SCAN": 0.72, "LAK": 0.71, "HSE06": 0.74}}, {"nucleus": "¹⁷O of atom 98", "is": "the most changed O within 4 Å", "neighbours_(and_how_many_O_each_metal_has)": "Zn at 1.90 Å (4 O), Zn at 1.96 Å (4 O), Zn at 1.98 Å (4 O), Zn at 2.05 Å (5 O)", "from_the_defect_Å": 2.6, "in_the_perfect_film": "Zn at 2.00 Å (4 O), Zn at 2.00 Å (4 O), Zn at 2.06 Å (4 O), Zn at 2.15 Å (4 O), Zn at 2.31 Å (4 O)", "moved_from_there_Å": 1.32, "in_the_perfect_film_in_r²SCAN": {"C_Q_MHz": 2.78, "η": 0.5}, "C_Q_MHz": {"r²SCAN": 2.42, "LAK": 2.29, "HSE06": 2.46}, "η": {"r²SCAN": 0.44, "LAK": 0.47, "HSE06": 0.43}}, {"nucleus": "⁶⁷Zn of atom 48", "is": "the nearest metal to an H on metal", "neighbours": "O at 1.89, 1.99 and 2.00 Å; H at 1.63 Å; nearest metal Zn at 2.77 Å", "from_the_defect_Å": 1.63, "in_the_perfect_film": "O at 1.88, 1.95, 1.98 and 2.15 Å; nearest metal Zn at 2.78 Å", "moved_from_there_Å": 0.27, "in_the_perfect_film_in_r²SCAN": {"C_Q_MHz": 33.8, "η": 0.38}, "C_Q_MHz": {"r²SCAN": -14.5, "LAK": -14.6, "HSE06": -14.9}, "η": {"r²SCAN": 0.6, "LAK": 0.64, "HSE06": 0.65}}], "other_atoms_within_4_Å": {"columns": "the atom (and its neighbours), its distance from the defect in Å, C_Q in MHz in the perfect film in r²SCAN, the same here in r²SCAN, LAK and HSE06, and η here in r²SCAN", "rows": ["Zn 52 (3 O and 1 H, was 4 O) 1.71 37.4 14.4 14.4 14.3 0.46", "Zn 53 (4 O) 2.54 29.4 -26.6 -26.9 -27.7 0.92", "O 104 (GaZn2) 2.69 3.97 4.64 -4.29 4.86 0.98", "O 140 (InGaZn) 2.78 4.35 4.61 4.18 4.83 0.44", "O 112 (InGaZn2) 2.81 3.22 3.72 3.49 3.87 0.67", "Zn 66 (4 O) 2.86 19.1 19.7 20.3 20.2 0.59", "O 145 (In2GaZn, was InGaZn) 2.89 3.69 2.72 2.47 2.87 0.76", "O 84 (InGaZn2) 3.02 -1.99 1.74 1.62 1.83 0.75", "Zn 49 (4 O) 3.15 -26.4 -23.0 -23.1 -24.0 0.77", "O 141 (InGaZn) 3.22 4.90 5.01 4.70 5.17 0.48", "O 125 (Ga2Zn) 3.28 4.82 4.96 4.70 5.06 0.36", "O 94 (InZn2) 3.50 4.94 4.99 4.45 5.26 0.25", "Ga 36 (4 O) 3.70 7.8 7.4 7.4 7.6 0.92", "In 10 (5 O) 3.73 -267 285 281 302 0.80", "In 7 (6 O, was 5 O) 3.92 125 -107 -106 -113 0.92"]}, "run_times": ["r²SCAN ground state, with core levels and field gradients, in VASP, 2 runs (168 to 169 atoms): 605 to 833 s each on 16 vCPUs (AMD EPYC).", "LAK ground state, with core levels and field gradients, in VASP (169 atoms): 1,132 s on 16 vCPUs (Intel Xeon).", "HSE06 ground state, with core levels and field gradients, in VASP (169 atoms): 3,980 s on 16 vCPUs (Intel Xeon)."]}